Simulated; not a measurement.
{"film": "amorphous InGaZnO₄ of low density (4.75 g/cm³)", "defect": "one added H", "series": "Added H atoms in amorphous InGaZnO₄ of low density (4.75 g/cm³), from site to site", "method": "Plane-wave PAW DFT in our DFT code, at the one k-point (¼, ¼, ¼) and at the film's own fixed lattice. r²SCAN found the structures, with the middle of a smooth cutoff at 330 eV in the searches and then at 540 eV. HSE06, DD-PBE0 and HISS are single points at those structures, at 510 eV. DD-PBE0 has 1/ε∞ = 0.337 of exact exchange, by the film's calculated ε∞, and HISS is a double range-separated hybrid. An even number of electrons was relaxed without spin, and then tested for a lower magnetic state in r²SCAN, but in the hybrids only at saddles with a narrow gap. \"HSE06, relaxed\" is no single point, but has each structure converged again in HSE06. At each charge DFT relaxed starting structures about the site, and for a full shell that stayed there a learned potential proposed more. The lowest form at the site was taken, which needn't be the lowest in the cell. Where hops were searched, it then settled, step by step, into any lower minimum that it reaches with its electrons kept, either over less than 0.2 eV or, if that minimum is no hop away, by a way no higher than its lowest hop. Values are for the settled form unless they say otherwise. H was searched throughout one sphere, of radius 3.5 Å about an O, so its forms lie at different places. At +1 it's a hydroxyl. At −1 it was searched as H⁻ on metal, and separately as a hydroxyl beside two electrons that metals trap within 4.2 Å of the H, and a level takes the lower of those in each method unless it says otherwise. That second search mostly began by drawing two metals together as the O between them made way. It had no learned potential, hops or settling, so how fast its form arises is unknown, and charge 0 wasn't started from it. A hop moves an O or H by over 1.5 Å to another site, or changes what an H is bonded to. It keeps any trapped electrons at every minimum and saddle on its way, and in r²SCAN has a barrier back of at least 0.15 eV. Its barrier is r²SCAN's highest saddle over the start, with no zero-point energy or correction for images. Where it has several, those within 0.1 eV of that one were tested too, and some lower ones, as where its prefactor is large. Its rate adds the waiting time over any of them that lengthens the wait by a quarter or more in some method. An untested one may still be the slowest. A rate is along that one way, and counts no time in any minimum but the start. A hop's end may fall further. A single hop may be undone, so these aren't the activation energies of diffusion. Climbing-image nudged elastic bands (NEBs) ran towards the likeliest neighbouring minima. A saddle was sought at each hump, and any that converged was relaxed down both sides, until saddles, or NEBs with no hump, joined the two ends, or a few rounds had run. The lowest hops found are given, with each sort of end in turn. Rates are from harmonic transition-state theory with quantum modes and no thermal expansion, times Skodje and Truhlar's tunnelling factor for a parabolic barrier. A prefactor is one saddle's rate divided by exp(−barrier/kT), so it includes the zero-point energy, which the barrier leaves out. Every method's rate has r²SCAN's prefactor, in which any other mode within 15 cm⁻¹ of zero counts as 15. The modes are the whole cell's, at the lower cutoff. Structures and charges are r²SCAN's. In, Ga and Zn count as bonded to O within 2.65, 2.35 and 2.5 Å, and to H within 2.45, 2.2 and 2.25. A bond to O is broken or made if it passes that by 0.15 Å on both sides. Coordinates are in Å from the O, the vacant site, the H or the middle of two H.", "film's_making": "The film is modelled by 8 cubic, periodic and stoichiometric cells of 168 atoms, with no surface and no hydrogen of their own. A learned potential cooled each from a melt, at 10 K/ps from 1,900 to 700 K, in a swollen box that it then released, which left it less dense, with wider voids. r²SCAN relaxed the cells to zero pressure, though a cube keeps a shear stress of about 1 GPa, and aged them: it put a vacancy (neutral, and +2) or a proton at each O, or a hydride beside each metal atom, relaxed, undid that and relaxed again, and kept any form that was over 0.04 eV lower with no O–O or metal–metal bond. A wider search can still find lower ones. A sputtered or ALD film isn't made so, and its structure may differ.", "known_errors": "At 34 sites r²SCAN's search was repeated with twice the effort and another seed. Of their 50 lowest barriers, 37 stayed within 0.05 eV. The rest moved by a median of 24%, and three several-fold, mostly as the defect began in another form. At the full cutoff and with opposite finite differences, 12 hops' r²SCAN prefactors moved by 0.08 of a decade (root mean square; 20%), but the harmonic approximation itself wasn't tested. Converged again in cells eight times as large, in r²SCAN at the lower cutoff, 61 barriers moved by 0.10 eV (root mean square; 12% of their mean), and most where the defect rearranges the film widely. Nine more had saddles whose filled level lay over r²SCAN's conduction edge or within 0.3 eV of it, and at least four of those ionised. Even with their electrons kept at the defect, the nine fell by 25% on average (17% in HSE06 at those structures), and two by over 75%. At the same structures, 31 r²SCAN barriers differed in VASP by 0.05 eV (root mean square; 6%). Against the RPA at the same structures, 36 barriers of defects with H were on average 12% lower in r²SCAN, and 7 to 8% in HSE06 and DD-PBE0, while HISS's scattered by 12%. For 24 of bare vacancies, the root mean square difference was 5% in HSE06 and DD-PBE0, 10% in r²SCAN and 14% in HISS. ", "lab_check": "We found no measurement of single hops in a film, or of H⁻'s, so only H⁺'s long-range diffusion was tested. For H⁺ in crystalline In₂O₃, HSE06's diffusivity at 450 °C was 6 times the measured one, within our bar of 30 times, but its activation energy was 44% (0.21 eV) too high, which misses our bar of 25%. In amorphous InGaZnO₄, HSE06's diffusivity (a geometric mean of eight cells) was off from four measured ones by a factor of 12 (from the logarithms' root mean square), within the bar of 30, being about 12 times too low at 100 °C and 19 times too high at 400. Its activation energy was 54% (0.44 eV) over the slope through those four, which misses the bar of 25%, and the other methods' were 46 to 68% over. The search was widened after the first comparison, in which HSE06 had a factor of 14 and 61%. The four are from one study, by way of a later paper's figure, of films rich in H whose ratio we took to be 1:1:1, and don't lie on one line: deuterium's slope up to 200 °C is 0.89 eV, and H's from 300 °C is 1.29. In crystalline ZnO, where we set no bar as measured slopes disagree, HSE06's diffusivity at 300 °C was about 85 times two measured ones, which traps may lower. Models of films' anneals and transistors' drift that were built on like calculations have missed their tests against measurements.", "cell": {"atoms": "In24 Ga24 Zn24 O96", "side_Å": 13.91, "film's_density_g/cm³": 4.75}, "site": "cell 2, site 135, an O that was chosen at random, apart from its cell's others", "charges": [{"charge": "+1", "start": {"hydrogen_is": "a hydroxyl", "hydrogen": [{"nearest_O_Å": 0.975, "next_O_Å": 1.99, "between_those_O_Å": 2.83, "nearest_O's_metals": "Zn at 2.11 Å (4 O), In at 2.24 Å (5 O), Zn at 2.25 Å (4 O)", "Bader_charge_e": 0.59}]}, "search": "17 relaxations at neighbouring places, 17 NEBs and 24 saddles", "hops": [{"hop": "the proton moves to another O", "saddles_on_the_way": 2, "at_the_highest": "H turns on its O", "H_moves_Å": [3.66], "film's_change": {"furthest_move": "Zn by 0.83 Å", "move_over_0.5_Å": "1 Zn and 1 O", "bonds_broken": "1 Ga–O and 1 Zn–O", "bonds_made": "1 Zn–O"}, "saddle": {"its_unstable_mode_moves_most": "H", "hydrogen": [{"nearest_O_Å": 0.97, "next_O_Å": 2.34, "between_those_O_Å": 3.11, "nearest_O's_metals": "Ga at 1.89 Å (4 O), In at 2.16 Å (4 O)", "Bader_charge_e": 0.57}], "atoms_within_3.5_Å_of_the_moving_H_xyz": "H 0.00 0.00 0.00; O 0.02 0.52 0.82; Zn 0.43 -1.26 -1.86; Ga 1.36 -0.32 1.85; O -0.61 -2.18 -0.59; In -2.09 0.71 1.27; O 1.86 0.07 -1.93; O -2.87 0.00 -0.47; O 1.79 -1.98 1.22; O 2.96 0.45 1.08", "imaginary_wavenumber_cm⁻¹": 308}, "end": {"hydrogen_is": "a hydroxyl", "hydrogen": [{"nearest_O_Å": 0.966, "next_O_Å": 2.58, "between_those_O_Å": 3.5, "nearest_O's_metals": "Ga at 1.89 Å (4 O), In at 2.17 Å (4 O)", "Bader_charge_e": 0.6}]}, "end_over_the_start_eV": {"r²SCAN": 0.52, "HSE06": 0.53, "DD-PBE0": 0.52, "HISS": 0.5, "HSE06, relaxed": 0.52}, "barrier_eV": {"r²SCAN": 0.68, "HSE06": 0.7, "DD-PBE0": 0.68, "HISS": 0.66, "HSE06, relaxed": 0.69}, "barrier's_range_across_methods": {"eV": 0.04, "percent_of_their_mean": 6}, "zero-point_change_eV": 0.01, "rates": {"100 °C": {"prefactor_THz": 3.6, "log10_of_the_rate_per_second": {"r²SCAN": 3.4, "HSE06": 3.1, "DD-PBE0": 3.4, "HISS": 3.7, "HSE06, relaxed": 3.2}, "range_in_decades": 0.5, "H's_rate_over_D's": 1.3}, "250 °C": {"prefactor_THz": 4.1, "log10_of_the_rate_per_second": {"r²SCAN": 6.1, "HSE06": 5.9, "DD-PBE0": 6.1, "HISS": 6.3, "HSE06, relaxed": 5.9}, "range_in_decades": 0.4, "H's_rate_over_D's": 1.3}, "400 °C": {"prefactor_THz": 4.3, "log10_of_the_rate_per_second": {"r²SCAN": 7.6, "HSE06": 7.4, "DD-PBE0": 7.6, "HISS": 7.7, "HSE06, relaxed": 7.4}, "range_in_decades": 0.3, "H's_rate_over_D's": 1.3}}}, {"hop": "the proton moves to another O", "saddles_on_the_way": 2, "H_moves_Å": [3.73], "film's_change": {"furthest_move": "Zn by 1.10 Å", "move_over_0.5_Å": "1 Zn", "bonds_broken": "1 Zn–O", "bonds_made": "1 Zn–O"}, "saddle": {"its_unstable_mode_moves_most": "H", "hydrogen": [{"nearest_O_Å": 1.164, "next_O_Å": 1.29, "between_those_O_Å": 2.45, "nearest_O's_metals": "Zn at 2.00 Å (4 O), Zn at 2.10 Å (4 O), In at 2.23 Å (5 O)", "Bader_charge_e": 0.6}], "atoms_within_3.5_Å_of_the_moving_H_xyz": "H 0.00 0.00 0.00; O 0.48 1.06 0.03; O -0.70 -1.08 -0.05; Zn 1.99 -0.05 0.73; In -1.70 1.46 -0.19; Ga -0.91 -1.08 -1.85; O -1.38 0.74 -2.18; Zn -2.10 -1.39 1.25; O 0.69 -0.72 -2.71; O -2.58 0.54 1.50; O 2.87 -1.03 -0.64; Zn 1.28 2.88 -0.65; Ga 0.23 1.13 -3.07; O 2.12 -1.30 2.24", "imaginary_wavenumber_cm⁻¹": 659}, "end": {"hydrogen_is": "a hydroxyl", "hydrogen": [{"nearest_O_Å": 0.966, "next_O_Å": 2.83, "between_those_O_Å": 3.57, "nearest_O's_metals": "Ga at 1.88 Å (4 O), Zn at 2.01 Å (4 O)", "Bader_charge_e": 0.61}]}, "end_over_the_start_eV": {"r²SCAN": 0.24, "HSE06": 0.26, "DD-PBE0": 0.27, "HISS": 0.27, "HSE06, relaxed": 0.26}, "barrier_eV": {"r²SCAN": 0.86, "HSE06": 0.87, "DD-PBE0": 0.87, "HISS": 0.86, "HSE06, relaxed": 0.87}, "barrier's_range_across_methods": {"eV": 0.01, "percent_of_their_mean": 2}, "zero-point_change_eV": -0.11, "other_saddles_that_slow_it": [{"over_r²SCAN's_highest_eV": {"r²SCAN": -0.18, "HSE06": -0.15, "DD-PBE0": -0.14, "HISS": -0.13}, "imaginary_wavenumber_cm⁻¹": 76, "zero-point_change_eV": 0.01, "prefactor_THz": {"100 °C": 3.4, "250 °C": 3.9, "400 °C": 4.1}}], "rates": {"100 °C": {"prefactor_THz": 280.0, "log10_of_the_rate_per_second": {"r²SCAN": 2.7, "HSE06": 2.4, "DD-PBE0": 2.4, "HISS": 2.4, "HSE06, relaxed": 2.4}, "range_in_decades": 0.3, "H's_rate_over_D's": 3.2}, "250 °C": {"prefactor_THz": 99.0, "log10_of_the_rate_per_second": {"r²SCAN": 5.5, "HSE06": 5.3, "DD-PBE0": 5.3, "HISS": 5.3, "HSE06, relaxed": 5.3}, "range_in_decades": 0.3, "H's_rate_over_D's": 2.2}, "400 °C": {"prefactor_THz": 57.0, "log10_of_the_rate_per_second": {"r²SCAN": 7.1, "HSE06": 6.9, "DD-PBE0": 6.9, "HISS": 6.9, "HSE06, relaxed": 6.9}, "range_in_decades": 0.2, "H's_rate_over_D's": 1.7}}, "notes": ["Its rates, and H's over D's (in r²SCAN), count the other saddle given too, while the barrier and the prefactor beside them are those of r²SCAN's highest alone. A height over it is from single points at both saddles, as the search left them, with spin tested only at a narrow gap. Relaxed HSE06 takes HSE06's."]}, {"hop": "the proton moves to another O", "saddles_on_the_way": 1, "H_moves_Å": [3.19], "film's_change": {"furthest_move": "O by 0.72 Å", "move_over_0.5_Å": "1 O", "bonds_broken": "1 Ga–O"}, "saddle": {"its_unstable_mode_moves_most": "H", "hydrogen": [{"nearest_O_Å": 1.212, "next_O_Å": 1.26, "between_those_O_Å": 2.47, "nearest_O's_metals": "Ga at 1.89 Å (5 O), Ga at 1.90 Å (4 O)", "Bader_charge_e": 0.6}], "atoms_within_3.5_Å_of_the_moving_H_xyz": "H 0.00 0.00 0.00; O 0.82 -0.10 -0.88; O -0.96 0.11 0.81; Zn -0.55 2.05 0.55; Ga 0.54 -1.94 -1.25; Ga -1.60 0.08 -1.83; Zn -0.56 -1.67 1.68; O -1.22 1.86 -1.40; Ga 2.08 1.31 -1.00; O 0.64 -2.58 0.47; O -1.25 -1.86 -1.66; O 1.24 2.64 -0.02; O 1.09 0.32 3.09; O -3.22 -0.37 -1.00; In -3.29 0.20 1.04", "imaginary_wavenumber_cm⁻¹": 989}, "end": {"hydrogen_is": "a hydroxyl", "hydrogen": [{"nearest_O_Å": 0.976, "next_O_Å": 2.01, "between_those_O_Å": 2.61, "nearest_O's_metals": "Ga at 1.89 Å (5 O), Ga at 1.99 Å (4 O)", "Bader_charge_e": 0.59}]}, "end_over_the_start_eV": {"r²SCAN": 0.55, "HSE06": 0.54, "DD-PBE0": 0.54, "HISS": 0.53, "HSE06, relaxed": 0.54}, "barrier_eV": {"r²SCAN": 0.88, "HSE06": 0.95, "DD-PBE0": 1.01, "HISS": 1.07, "HSE06, relaxed": 0.95}, "barrier's_range_across_methods": {"eV": 0.18, "percent_of_their_mean": 19}, "zero-point_change_eV": -0.12, "rates": {"100 °C": {"prefactor_THz": 260.0, "log10_of_the_rate_per_second": {"r²SCAN": 2.5, "HSE06": 1.6, "DD-PBE0": 0.8, "HISS": 0.0, "HSE06, relaxed": 1.6}, "range_in_decades": 2.5, "H's_rate_over_D's": 5.1}, "250 °C": {"prefactor_THz": 67.0, "log10_of_the_rate_per_second": {"r²SCAN": 5.3, "HSE06": 4.7, "DD-PBE0": 4.1, "HISS": 3.6, "HSE06, relaxed": 4.7}, "range_in_decades": 1.8, "H's_rate_over_D's": 3.1}, "400 °C": {"prefactor_THz": 34.0, "log10_of_the_rate_per_second": {"r²SCAN": 6.9, "HSE06": 6.4, "DD-PBE0": 6.0, "HISS": 5.5, "HSE06, relaxed": 6.4}, "range_in_decades": 1.4, "H's_rate_over_D's": 2.4}}}]}, {"charge": "−1", "start": {"hydrogen_is": "H on metal", "hydrogen": [{"nearest_O_Å": 2.798, "its_metals": "Ga at 1.54 Å (3 O)", "Bader_charge_e": -0.36}]}, "search": "22 relaxations at neighbouring places, 18 NEBs and 22 saddles", "ionising": "It can give electrons to the conduction band, as it becomes a hydroxyl. In r²SCAN the lowest such way found has its top 1.80 eV over the start. That is only an upper bound, and has no rate, since the band lies well over its true edge at this k-point.", "hops": [{"hop": "H moves among the metals", "saddles_on_the_way": 1, "H_moves_Å": [4.37], "film's_change": {"furthest_move": "Ga by 0.92 Å", "move_over_0.5_Å": "1 Ga and 1 Zn", "bonds_made": "1 Ga–O"}, "saddle": {"its_unstable_mode_moves_most": "H", "hydrogen": [{"nearest_O_Å": 2.414, "its_metals": "Ga at 1.64 Å (4 O)", "Bader_charge_e": -0.43}], "atoms_within_3.5_Å_of_the_moving_H_xyz": "H 0.00 0.00 0.00; Ga 0.26 0.58 1.51; Zn -2.17 0.71 0.03; O -1.66 0.07 1.75; O 2.09 1.21 1.04; O -0.14 2.49 1.32; Ga 1.50 2.90 0.54; O 0.60 0.44 3.35", "imaginary_wavenumber_cm⁻¹": 187}, "end": {"hydrogen_is": "H on metal", "hydrogen": [{"nearest_O_Å": 2.902, "its_metals": "Zn at 1.53 Å (3 O)", "Bader_charge_e": -0.36}]}, "end_over_the_start_eV": {"r²SCAN": -0.13, "HSE06": -0.18, "DD-PBE0": -0.24, "HISS": -0.24, "HSE06, relaxed": -0.17}, "barrier_eV": {"r²SCAN": 0.47, "HSE06": 0.45, "DD-PBE0": 0.36, "HISS": 0.37, "HSE06, relaxed": 0.45}, "barrier's_range_across_methods": {"eV": 0.12, "percent_of_their_mean": 28}, "zero-point_change_eV": 0.02, "rates": {"100 °C": {"prefactor_THz": 0.81, "log10_of_the_rate_per_second": {"r²SCAN": 5.5, "HSE06": 5.9, "DD-PBE0": 7.1, "HISS": 6.9, "HSE06, relaxed": 5.8}, "range_in_decades": 1.6, "H's_rate_over_D's": 1.3}, "250 °C": {"prefactor_THz": 0.85, "log10_of_the_rate_per_second": {"r²SCAN": 7.4, "HSE06": 7.6, "DD-PBE0": 8.5, "HISS": 8.3, "HSE06, relaxed": 7.5}, "range_in_decades": 1.1, "H's_rate_over_D's": 1.3}, "400 °C": {"prefactor_THz": 0.85, "log10_of_the_rate_per_second": {"r²SCAN": 8.4, "HSE06": 8.6, "DD-PBE0": 9.3, "HISS": 9.1, "HSE06, relaxed": 8.5}, "range_in_decades": 0.9, "H's_rate_over_D's": 1.2}}}, {"hop": "from H on metal to a hydroxyl", "saddles_on_the_way": 1, "H_moves_Å": [2.38], "film's_change": {"furthest_move": "O by 0.86 Å", "move_over_0.5_Å": "2 O", "bonds_broken": "1 Ga–O", "bonds_made": "1 Ga–O"}, "saddle": {"its_unstable_mode_moves_most": "H", "hydrogen": [{"nearest_O_Å": 1.379, "next_O_Å": 2.69, "between_those_O_Å": 2.8, "nearest_O's_metals": "Ga at 1.79 Å (4 O), Ga at 1.85 Å (4 O)", "its_metals": "Ga at 1.63 Å (3 O)", "Bader_charge_e": 0.07}], "atoms_within_3.5_Å_of_the_moving_H_xyz": "H 0.00 0.00 0.00; O 0.78 1.07 -0.39; Ga -1.35 0.08 0.91; Ga 2.45 0.98 0.24; Ga -0.20 2.63 -0.42; O -1.71 2.03 0.47; O -1.21 0.44 2.75; O 2.39 0.52 2.04; O -3.15 -0.43 0.50; Zn 0.83 1.08 3.12; O 3.41 -0.41 -0.46", "imaginary_wavenumber_cm⁻¹": 1177}, "end": {"hydrogen_is": "a hydroxyl", "hydrogen": [{"nearest_O_Å": 0.995, "next_O_Å": 2.72, "between_those_O_Å": 2.81, "nearest_O's_metals": "Ga at 1.83 Å (4 O), Ga at 1.92 Å (4 O)", "Bader_charge_e": 0.51}], "trapped_electrons": {"of_the_highest_filled_level": "Ga with 3 O has 31% (and gains 0.88 e)"}}, "end_over_the_start_eV": {"r²SCAN": 1.22, "HSE06": 1.33, "DD-PBE0": 1.43, "HISS": 1.52, "HSE06, relaxed": 1.3}, "barrier_eV": {"r²SCAN": 1.6, "HSE06": 1.69, "DD-PBE0": 1.72, "HISS": 1.78, "HSE06, relaxed": 1.69}, "barrier's_range_across_methods": {"eV": 0.19, "percent_of_their_mean": 11}, "zero-point_change_eV": -0.03, "rates": {"100 °C": {"prefactor_THz": 150.0, "log10_of_the_rate_per_second": {"HSE06": -8.6, "DD-PBE0": -9.0, "HISS": -9.9, "HSE06, relaxed": -8.7}, "range_in_decades": 1.3, "H's_rate_over_D's": 3.2}, "250 °C": {"prefactor_THz": 75.0, "log10_of_the_rate_per_second": {"HSE06": -2.4, "DD-PBE0": -2.7, "HISS": -3.3, "HSE06, relaxed": -2.4}, "range_in_decades": 0.9, "H's_rate_over_D's": 2.1}, "400 °C": {"prefactor_THz": 56.0, "log10_of_the_rate_per_second": {"HSE06": 1.1, "DD-PBE0": 0.9, "HISS": 0.4, "HSE06, relaxed": 1.1}, "range_in_decades": 0.7, "H's_rate_over_D's": 1.8}}, "notes": ["At the saddle, in r²SCAN, the highest filled level lies over the conduction edge or within 0.3 eV of it, so in a larger cell the band may take its electrons.", "At the end, in r²SCAN, HSE06, HISS and relaxed HSE06, the highest filled level lies over the conduction edge or within 0.3 eV of it, so in a larger cell the band may take its electrons."]}]}], "note_on_the_runs": "A run of rough relaxations has up to four, with the time of all and the steps of the longest.", "run_times": ["rough r²SCAN relaxations of a search, in our DFT code, 11 runs (169 atoms): 136 to 740 s each on 8 vCPUs (AMD EPYC).", "rough r²SCAN bands, with their saddles and descents, in our DFT code, 35 runs (169 atoms): 163 to 3,590 s each on 8 vCPUs (AMD EPYC, Intel Xeon).", "r²SCAN saddle search and single point, in our DFT code, 6 runs (169 atoms): 296 to 763 s each on 8 vCPUs (AMD EPYC).", "single points in HSE06, DD-PBE0, HISS, with the search for lower states, in our DFT code, 9 runs (169 atoms): 40 to 113 s each on one H200.", "HSE06 saddle search and single point, in our DFT code, 5 runs (169 atoms): 33 to 42 s each on one H200.", "r²SCAN relaxation and single point, in our DFT code, 5 runs (169 atoms): 256 to 761 s each on 8 vCPUs (AMD EPYC).", "HSE06 relaxation and single point, in our DFT code, 4 runs (169 atoms): 24 to 27 s each on one H200.", "the whole cell's rough r²SCAN force constants, by finite differences, in our DFT code, 6 runs (169 atoms): 209 to 238 s each on one H200.", "the whole cell's rough r²SCAN force constants, by finite differences, in our DFT code, 2 runs (169 atoms): 237 to 251 s each on one H100.", "single points in HSE06, DD-PBE0, HISS, with the search for lower states, in our DFT code (169 atoms): 45 s on one H100.", "HSE06 relaxation and single point, in our DFT code (169 atoms): 29 s on one H100.", "single points in r²SCAN, HSE06, DD-PBE0, HISS, with the search for lower states, in our DFT code, 2 runs (169 atoms): 44 to 52 s each on one H100."]}